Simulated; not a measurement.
{"formula": "ZnMnGa4S8", "space_group": "C2", "property": "orbital make-up of the electronic states", "method": {"name": "r²SCAN, with Löwdin's projections of the states", "program": "our DFT code", "known_error": "In our tests on 61 crystals, our DFT code and VASP agreed within 0.05 eV on a centre and 1 point on a share nine times in ten, but another choice of orbitals often changes a share by 10 to 60% of itself, and typically moves a centre by 0.1 eV, or by 0.3 for an early metal's d and 0.7 for a metal's p."}, "notes": ["Our DFT code projects the states on free atoms' orbitals, made orthogonal by Löwdin's method, and our own script averages over energy, so counts and shares are approximate.", "A shell's centre is the mean energy of the middle 80% of its filled states, over all its element's atoms, and its marks are the means around their 10% and 90% points. Its count includes its share of the bonds, so a formally empty shell has one too.", "In our tests against measurement (in arXiv:1505.05245 and arXiv:2007.11150), r²SCAN put the d states of Zn and Cd 1.6 to 3.2 eV too high.", "Energies are from the valence-band top, and states are counted down to −12 eV, or −17 for Zn 3d, Ga 4s, Ga 4p and S 3p. A shell may have gaps between its marks, so its centre is a mean and needn't be a level. Weight in a distant band can pull a mark far out, and the centre too.", "The shares of the highest filled and the lowest empty state are means over any states that are degenerate with them. Those within 0.3 eV can differ, since a flatter band nearby can outweigh that state.", "The rest of the states lies in shells that aren't named, such as most elements' outer s, or in no orbital, as between the atoms. At the lowest empty state it is so large that the named shells are a poor description. Most metals' empty p shells aren't projected on, so their neighbours' counts and shares take in part of that weight.", "The remaining notes are on the crystal's structure and ground state.", "r²SCAN can choose the wrong magnetic order, or give one to a crystal that really has none."], "caution": "The crystal's structure or ground state is in some doubt; see the notes after the results.", "structure": {"cell": {"a": 7.604, "b": 10.358, "c": 7.605, "beta": 90.03}, "sites": [["Zn", "2a", 0, 0, 0], ["Mn", "2b", 0, 0.4992, 0.5], ["Ga", "2a", 0, 0.4989, 0], ["Ga", "2b", 0, 1.0004, 0.5], ["Ga", "4c", 0.2493, 0.2497, 0.7534], ["S", "4c", 0.001, 0.8708, 0.7453], ["S", "4c", 0.0039, 0.3673, 0.2401], ["S", "4c", 0.241, 0.1322, 0.4994], ["S", "4c", 0.2445, 0.6283, 0.9959]], "relaxed_in": "r²SCAN", "starting_structure": "a guess, made by putting other elements into another crystal's structure, and relaxing or resizing it with learned potentials"}, "values": {"filled_shells": {"Zn 3d": {"electrons_per_atom": 10.0, "centre_eV": -6.26, "lower_mark_eV": -6.6, "upper_mark_eV": -5.4}, "Mn 3d": {"electrons_per_atom": 5.3, "centre_eV": -2.23, "lower_mark_eV": -3.7, "upper_mark_eV": -0.4}, "Ga 4s": {"electrons_per_atom": 1.0, "centre_eV": -7.68, "lower_mark_eV": -13.4, "upper_mark_eV": -4.4}, "Ga 4p": {"electrons_per_atom": 1.7, "centre_eV": null, "lower_mark_eV": null, "upper_mark_eV": -1.9}, "S 3p": {"electrons_per_atom": 4.7, "centre_eV": -2.53, "lower_mark_eV": -5.6, "upper_mark_eV": -0.7}}, "shares_within_0.3_eV_of_the_valence_band_top_percent": {"S 3p": 70, "Mn 3d": 24, "Ga 4p": 2, "the rest": 3}, "shares_within_0.3_eV_of_the_conduction_band_bottom_percent": {"Mn 3d": 61, "Ga 4s": 12, "S 3p": 9, "Ga 4p": 5, "the rest": 12}, "shares_of_the_highest_filled_state_percent": {"S 3p": 73, "Mn 3d": 21, "Ga 4p": 2, "the rest": 3}, "shares_of_the_lowest_empty_state_percent": {"Ga 4s": 28, "Mn 3d": 15, "S 3p": 14, "Ga 4p": 3, "the rest": 40}}, "ground_state": {"method": "r²SCAN", "program": "our DFT code", "energy_above_hull_meV_per_atom": 1, "magnetic_order": "antiferromagnetic"}, "notes_on_the_results": {"notes": ["Part of Ga 4p lies far down, among the s bands, which pull its lower mark down to −12.8 eV, and can pull its centre too, which comes out at −6.17 eV, so neither is given as a value.", "The remaining notes are on the crystal's structure and ground state.", "Without a U, the gap in r²SCAN of a compound with moments on an open d shell can be several times too narrow."]}, "run_times": {"this_property": ["Our DFT code, r²SCAN single point with density of states (28 atoms, 36 k-points, 324-point k-mesh for the density of states, spin-polarised): 11 min on 16 vCPUs (AMD EPYC)."]}}